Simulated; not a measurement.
{"formula": "BaB2O4", "space_group": "R-3c", "property": "relaxed structure and formation energy", "method": {"name": "r²SCAN", "program": "dft", "known_error": "On oxides and halides in our tests, it missed measured formation enthalpies by 0.07 eV per atom and volumes by 1% on average. Its competing phases and elements may have used any of our builds. Put on one zero, their energies agreed within 0.13 meV per atom in nine of ten, but about one magnetic run in fifty ended in another state."}, "notes": ["A learned potential took the relaxation's first steps, and DFT finished it. No distortion of lower symmetry was looked for, except any that an order of spins or orbitals brings, so the crystal may be unstable against one.", "The hull is built from a list of measured and predicted phases of these elements, in the same method. Most of those were relaxed by a learned potential and then loosely by DFT, which in a few left the potential's cell as it was.", "A label such as Ba1 counts that element's sites, in the structure's order.", "The formation energy is relative to bcc Ba, α-rhombohedral B and O₂ molecules.", "A real form can lie above another if it is made at high pressure or temperature. DFT can also misrank two forms, as r²SCAN puts rutile above anatase, and hcp Co above bcc.", "The gap in r²SCAN is typically 20 to 30% too narrow, by our tests."], "values": {"formation_energy_eV_per_atom": -2.895, "energy_above_hull_meV_per_atom": 8, "cohesive_energy_eV_per_atom": 6.58, "band_gap_eV": 5.07, "gap_is_direct": false, "least_direct_gap_eV": 5.15, "density_g_per_cm3": 3.72, "volume_Å3_per_atom": 14.23, "magnetic_order": "none", "dimensions_of_bonding": 3, "is_polar": false, "nearest_neighbours_Å": {"B–O": 1.32, "Ba–O": 2.68}, "neighbours": {"Ba1": "6 O at 2.68 Å [BaO₆ trigonal prism]", "Ba2": "9 O (3 at 2.76, 3 at 2.81 and 3 at 3.07 Å)", "B": "3 O (1 at 1.32, 1 at 1.40 and 1 at 1.41 Å)", "O1": "1 B at 1.32 Å and 3 Ba (1 at 2.68, 1 at 2.76 and 1 at 2.81 Å)", "O2": "2 B at 1.40 and 1.41 Å (123° apart) and 1 Ba at 3.07 Å"}, "shortest_distances_of_other_pairs_Å": {"Ba–B": 3.31, "Ba–Ba": 3.92}, "lowest_mixture_of_other_formulas": [{"formula": "BaB4O7", "space_group": "Pnma", "share_of_atoms": 0.571, "formation_energy_eV_per_atom": -2.807, "structure_is_from": "the Materials Project"}, {"formula": "Ba2B2O5", "space_group": "P2_1/c", "share_of_atoms": 0.429, "formation_energy_eV_per_atom": -2.974, "structure_is_from": "the Materials Project"}], "energy_above_that_mixture_meV_per_atom": -16}, "measured": ["Measured at 298 K: a = 7.227 Å and c = 39.031 Å (Bubnova et al., Crystals, 2017; COD 3000107). The relaxed volume is 1.6% larger. In the measured cell, the relaxed fractional coordinates put every atom within 0.05 Å of its measured place.", "The measured refractive index is 1.53, for light polarised along c, by grain immersion in white light, on a powder (Swanson et al., NBS Monograph 25, Section 4, 1966).", "Measured on BaB2O4 (β, R3c): band gap 6.2 eV (single crystal, 298 K, direct).", "Measured on BaB2O4 (β, R3c): density 3.849 g/cm³.", "Measured on BaB2O4 (β, R3c): density 3.85 g/cm³ (single crystal).", "Measured on BaB2O4 (β, R3c): density 3.84 g/cm³ (single crystal, at 273 or 293 K).", "Measured on Ba(BO2)2 (R3c): optical gap 6.43 eV.", "Measured: volume 14.01 Å³/atom (298 K, diffraction)."], "structure": {"cell": {"a": 7.247, "c": 39.425}, "sites": [["Ba", "6a", 0, 0, 0.25], ["Ba", "12c", 0, 0, 0.1506], ["B", "36f", 0.0347, 0.2115, 0.4621], ["O", "36f", 0.0098, 0.2704, 0.7974], ["O", "36f", 0.0333, 0.2051, 0.5388]], "relaxed_in": "r²SCAN", "before_relaxation": {"source": "a measured one from the Crystallography Open Database", "space_group": "R-3c", "cell": {"a": 7.227, "c": 39.031}, "sites": [["Ba", "6a", 0, 0, 0.25], ["Ba", "12c", 0, 0, 0.15], ["B", "36f", 0.0347, 0.2131, 0.4613], ["O", "36f", 0.0102, 0.2722, 0.7969], ["O", "36f", 0.0313, 0.2037, 0.54]]}}, "notes_on_the_results": {"notes": ["Its formula gives only the ratio of its atoms. Judged by their distances, some form B3O6 groups.", "Through its 6 O, Ba1 shares faces with 2 Ba, and corners with 6 Ba (Ba–O–Ba 131°) and 6 B. Through its 9 O, Ba2 shares a face with 1 Ba, edges with 3 Ba and 3 B, and corners with 3 Ba and 6 B. Through its 3 O, B shares an edge with 1 Ba, and corners with 3 Ba and 2 B (B–O–B 123°).", "The crystal lies 8 meV per atom above another structure of this formula, one from our own calculations in space group P2_1/c. That structure has a formation energy of −2.903 eV per atom and 12.0 Å³ per atom, and is listed with 28 atoms in its primitive cell. On its own mesh of k-points, that structure's gap is 6.1 eV in r²SCAN.", "The relaxed crystal is itself among the listed phases, one from the Materials Project, and the Materials Project or the COD lists a sample in its space group.", "No moments survive from a start with parallel spins.", "The band gap is indirect, from a point near k = (0.32, 0.33, 0.77) to Γ. The least direct gap lies at Γ. Here k is in the reciprocal axes of the conventional cell."]}, "run_times": {"relaxation_and_ground_state": ["The learned potential PET-MAD, first guess at the structure, which DFT may not use (42 atoms): 11 s on 4 vCPUs (AMD EPYC).", "r²SCAN single point, 2 runs (42 atoms): 9 s (75 k-points) and 12 s (25 k-points, spin-polarised) on 16 vCPUs (AMD EPYC).", "r²SCAN relaxation (42 atoms, 25 k-points, 7 steps): 10 s on 16 vCPUs (AMD EPYC).", "r²SCAN single point with band energies, 2 runs (42 atoms, 25 k-points): 7 s (bands at 11 k-points) and 13 s (bands at 27 k-points) on 16 vCPUs (AMD EPYC).", "Together these used 14 vCPU-minutes."]}}